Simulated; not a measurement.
{"series": "A free film of a compound in the phase monoclinic (P2₁/c) with (-111) faces, 6 layers of cations thick, in a 2×1 cell, at its crystal's own lattice, bare, doped with 1 × (2 La for the host's cation and 1 O vacancy) in the cell", "what_changes": "the compound", "about": "These values are gathered from the members' own records, and the series may have further members that aren't given here. A pair of members is compared in the methods that have both. The methods disagree on it if two put it in opposite orders, each by more than any stated margin, and it's otherwise too close to tell if one is within that margin. Signs are counted likewise. A percentage is null where the mean size is within the margin. Agreement between methods doesn't show that they're right.", "quantities": [{"quantity": "the segregation energy from the middle to the top layer, in eV for each atom of the first-named dopant", "methods_and_checks": ["Single points, in VASP unless another code is named, on r²SCAN+rVV10 structures that the learned potential PET-MAD searched, at 0 K with static nuclei. One-shot HSE06 is HSE06's energy and levels on r²SCAN+rVV10's orbitals, without self-consistency. Each member is in the lowest form that was found to keep its phase and its dopants' depth, and their sites in those needn't be alike. r²SCAN+rVV10's segregation energies, against 4 estimated from annealed surfaces (Y in ZrO2 and Al2O3, Ca in MgO and Mg in Al2O3): 143% off on average (our mark is 50%), and 3 are too large in size; 4 of 4 have the right sign. This missed our marks. Their trends across dopants, and the solution energies, are unchecked. A search with twice the effort, from another seed, found a lower form, by over 0.05 eV a cell, in 3 of 35 of the dopants' depths that keep their phase. The largest gain was 1.05 eV a cell, or 70% of their mean solution energy."], "members": [{"member": "HfO2", "r²SCAN+rVV10": -1.984, "r²SCAN": -1.955, "PBEsol": -1.811, "LDA": -1.867, "one-shot HSE06": -1.913}, {"member": "ZrO2", "r²SCAN+rVV10": -1.705, "r²SCAN": -1.682, "PBEsol": -1.601, "LDA": -1.668, "one-shot HSE06": -1.696}, {"member": "Hf0.5Zr0.5O2", "r²SCAN+rVV10": -1.824, "r²SCAN": -1.791, "PBEsol": -1.687, "LDA": -1.757, "one-shot HSE06": -1.778}], "agreement": {"margin": 0.03, "all methods": {"on_each_member's_sign": {"agree": 3, "disagree": 0}, "on_each_pair's_order": {"agree": 3, "disagree": 0}}, "r²SCAN against r²SCAN+rVV10": {"on_each_member's_sign": {"agree": 3, "disagree": 0}, "on_each_pair's_order": {"agree": 3, "disagree": 0}, "mean_difference": 0.0283, "mean_absolute_difference_as_percent_of_the_mean_size": 1.5, "mean_absolute_difference_in_changes_between_members_as_percent_of_their_mean_size": 3.6}, "PBEsol against r²SCAN+rVV10": {"on_each_member's_sign": {"agree": 3, "disagree": 0}, "on_each_pair's_order": {"agree": 3, "disagree": 0}, "mean_difference": 0.138, "mean_absolute_difference_as_percent_of_the_mean_size": 7.5, "mean_absolute_difference_in_changes_between_members_as_percent_of_their_mean_size": 24.7}, "LDA against r²SCAN+rVV10": {"on_each_member's_sign": {"agree": 3, "disagree": 0}, "on_each_pair's_order": {"agree": 3, "disagree": 0}, "mean_difference": 0.0737, "mean_absolute_difference_as_percent_of_the_mean_size": 4.0, "mean_absolute_difference_in_changes_between_members_as_percent_of_their_mean_size": 28.7}, "one-shot HSE06 against r²SCAN+rVV10": {"on_each_member's_sign": {"agree": 3, "disagree": 0}, "on_each_pair's_order": {"agree": 3, "disagree": 0}, "mean_difference": 0.042, "mean_absolute_difference_as_percent_of_the_mean_size": 2.3, "mean_absolute_difference_in_changes_between_members_as_percent_of_their_mean_size": 22.2}}}, {"quantity": "the segregation energy from the middle to the second layer, in eV for each atom of the first-named dopant", "methods_and_checks": ["Single points, in VASP unless another code is named, on r²SCAN+rVV10 structures that the learned potential PET-MAD searched, at 0 K with static nuclei. One-shot HSE06 is HSE06's energy and levels on r²SCAN+rVV10's orbitals, without self-consistency. Each member is in the lowest form that was found to keep its phase and its dopants' depth, and their sites in those needn't be alike. r²SCAN+rVV10's segregation energies, against 4 estimated from annealed surfaces (Y in ZrO2 and Al2O3, Ca in MgO and Mg in Al2O3): 143% off on average (our mark is 50%), and 3 are too large in size; 4 of 4 have the right sign. This missed our marks. Their trends across dopants, and the solution energies, are unchecked. A search with twice the effort, from another seed, found a lower form, by over 0.05 eV a cell, in 3 of 35 of the dopants' depths that keep their phase. The largest gain was 1.05 eV a cell, or 70% of their mean solution energy."], "members": [{"member": "HfO2", "r²SCAN+rVV10": -0.131, "r²SCAN": -0.144, "PBEsol": -0.175, "LDA": -0.213, "one-shot HSE06": -0.175}, {"member": "ZrO2", "r²SCAN+rVV10": -0.157, "r²SCAN": -0.168, "PBEsol": -0.213, "LDA": -0.257, "one-shot HSE06": -0.215}, {"member": "Hf0.5Zr0.5O2", "r²SCAN+rVV10": -0.098, "r²SCAN": -0.111, "PBEsol": -0.157, "LDA": -0.201, "one-shot HSE06": -0.159}], "agreement": {"margin": 0.03, "all methods": {"on_each_member's_sign": {"agree": 3, "disagree": 0}, "on_each_pair's_order": {"agree": 1, "disagree": 0, "too_close_to_tell": 2}}, "r²SCAN against r²SCAN+rVV10": {"on_each_member's_sign": {"agree": 3, "disagree": 0}, "on_each_pair's_order": {"agree": 2, "disagree": 0, "too_close_to_tell": 1}, "mean_difference": -0.0123, "mean_absolute_difference_as_percent_of_the_mean_size": 9.6, "mean_absolute_difference_in_changes_between_members_as_percent_of_their_mean_size": 3.4}, "PBEsol against r²SCAN+rVV10": {"on_each_member's_sign": {"agree": 3, "disagree": 0}, "on_each_pair's_order": {"agree": 1, "disagree": 0, "too_close_to_tell": 2}, "mean_difference": -0.053, "mean_absolute_difference_as_percent_of_the_mean_size": 41.2, "mean_absolute_difference_in_changes_between_members_as_percent_of_their_mean_size": 25.4}, "LDA against r²SCAN+rVV10": {"on_each_member's_sign": {"agree": 3, "disagree": 0}, "on_each_pair's_order": {"agree": 1, "disagree": 0, "too_close_to_tell": 2}, "mean_difference": -0.095, "mean_absolute_difference_as_percent_of_the_mean_size": 73.8, "mean_absolute_difference_in_changes_between_members_as_percent_of_their_mean_size": 35.6}, "one-shot HSE06 against r²SCAN+rVV10": {"on_each_member's_sign": {"agree": 3, "disagree": 0}, "on_each_pair's_order": {"agree": 1, "disagree": 0, "too_close_to_tell": 2}, "mean_difference": -0.0543, "mean_absolute_difference_as_percent_of_the_mean_size": 42.2, "mean_absolute_difference_in_changes_between_members_as_percent_of_their_mean_size": 28.8}}}, {"quantity": "the segregation energy from the second to the top layer, in eV for each atom of the first-named dopant", "methods_and_checks": ["Single points, in VASP unless another code is named, on r²SCAN+rVV10 structures that the learned potential PET-MAD searched, at 0 K with static nuclei. One-shot HSE06 is HSE06's energy and levels on r²SCAN+rVV10's orbitals, without self-consistency. Each member is in the lowest form that was found to keep its phase and its dopants' depth, and their sites in those needn't be alike. r²SCAN+rVV10's segregation energies, against 4 estimated from annealed surfaces (Y in ZrO2 and Al2O3, Ca in MgO and Mg in Al2O3): 143% off on average (our mark is 50%), and 3 are too large in size; 4 of 4 have the right sign. This missed our marks. Their trends across dopants, and the solution energies, are unchecked. A search with twice the effort, from another seed, found a lower form, by over 0.05 eV a cell, in 3 of 35 of the dopants' depths that keep their phase. The largest gain was 1.05 eV a cell, or 70% of their mean solution energy."], "members": [{"member": "HfO2", "r²SCAN+rVV10": -1.854, "r²SCAN": -1.811, "PBEsol": -1.636, "LDA": -1.653, "one-shot HSE06": -1.738}, {"member": "ZrO2", "r²SCAN+rVV10": -1.549, "r²SCAN": -1.514, "PBEsol": -1.388, "LDA": -1.411, "one-shot HSE06": -1.48}, {"member": "Hf0.5Zr0.5O2", "r²SCAN+rVV10": -1.726, "r²SCAN": -1.68, "PBEsol": -1.53, "LDA": -1.556, "one-shot HSE06": -1.619}], "agreement": {"margin": 0.03, "all methods": {"on_each_member's_sign": {"agree": 3, "disagree": 0}, "on_each_pair's_order": {"agree": 3, "disagree": 0}}, "r²SCAN against r²SCAN+rVV10": {"on_each_member's_sign": {"agree": 3, "disagree": 0}, "on_each_pair's_order": {"agree": 3, "disagree": 0}, "mean_difference": 0.0413, "mean_absolute_difference_as_percent_of_the_mean_size": 2.4, "mean_absolute_difference_in_changes_between_members_as_percent_of_their_mean_size": 3.6}, "PBEsol against r²SCAN+rVV10": {"on_each_member's_sign": {"agree": 3, "disagree": 0}, "on_each_pair's_order": {"agree": 3, "disagree": 0}, "mean_difference": 0.192, "mean_absolute_difference_as_percent_of_the_mean_size": 11.2, "mean_absolute_difference_in_changes_between_members_as_percent_of_their_mean_size": 18.7}, "LDA against r²SCAN+rVV10": {"on_each_member's_sign": {"agree": 3, "disagree": 0}, "on_each_pair's_order": {"agree": 3, "disagree": 0}, "mean_difference": 0.17, "mean_absolute_difference_as_percent_of_the_mean_size": 9.9, "mean_absolute_difference_in_changes_between_members_as_percent_of_their_mean_size": 20.7}, "one-shot HSE06 against r²SCAN+rVV10": {"on_each_member's_sign": {"agree": 3, "disagree": 0}, "on_each_pair's_order": {"agree": 3, "disagree": 0}, "mean_difference": 0.0973, "mean_absolute_difference_as_percent_of_the_mean_size": 5.7, "mean_absolute_difference_in_changes_between_members_as_percent_of_their_mean_size": 15.4}}}, {"quantity": "the solution energy in the middle, against the dopants' and the host's own compounds, in eV for each atom of the first-named dopant", "methods_and_checks": ["Single points, in VASP unless another code is named, on r²SCAN+rVV10 structures that the learned potential PET-MAD searched, at 0 K with static nuclei. One-shot HSE06 is HSE06's energy and levels on r²SCAN+rVV10's orbitals, without self-consistency. Each member is in the lowest form that was found to keep its phase and its dopants' depth, and their sites in those needn't be alike. r²SCAN+rVV10's segregation energies, against 4 estimated from annealed surfaces (Y in ZrO2 and Al2O3, Ca in MgO and Mg in Al2O3): 143% off on average (our mark is 50%), and 3 are too large in size; 4 of 4 have the right sign. This missed our marks. Their trends across dopants, and the solution energies, are unchecked. A search with twice the effort, from another seed, found a lower form, by over 0.05 eV a cell, in 3 of 35 of the dopants' depths that keep their phase. The largest gain was 1.05 eV a cell, or 70% of their mean solution energy."], "members": [{"member": "HfO2", "r²SCAN+rVV10": 1.243, "r²SCAN": 1.249, "PBEsol": 1.098, "LDA": 1.017, "one-shot HSE06": 1.177}, {"member": "ZrO2", "r²SCAN+rVV10": 1.037, "r²SCAN": 1.032, "PBEsol": 0.895, "LDA": 0.849, "one-shot HSE06": 0.959}, {"member": "Hf0.5Zr0.5O2", "r²SCAN+rVV10": 1.12, "r²SCAN": 1.123, "PBEsol": 0.979, "LDA": 0.92, "one-shot HSE06": 1.06}], "agreement": {"margin": 0.03, "all methods": {"on_each_member's_sign": {"agree": 3, "disagree": 0}, "on_each_pair's_order": {"agree": 3, "disagree": 0}}, "r²SCAN against r²SCAN+rVV10": {"on_each_member's_sign": {"agree": 3, "disagree": 0}, "on_each_pair's_order": {"agree": 3, "disagree": 0}, "mean_difference": 0.00133, "mean_absolute_difference_as_percent_of_the_mean_size": 0.4, "mean_absolute_difference_in_changes_between_members_as_percent_of_their_mean_size": 5.3}, "PBEsol against r²SCAN+rVV10": {"on_each_member's_sign": {"agree": 3, "disagree": 0}, "on_each_pair's_order": {"agree": 3, "disagree": 0}, "mean_difference": -0.143, "mean_absolute_difference_as_percent_of_the_mean_size": 12.6, "mean_absolute_difference_in_changes_between_members_as_percent_of_their_mean_size": 1.9}, "LDA against r²SCAN+rVV10": {"on_each_member's_sign": {"agree": 3, "disagree": 0}, "on_each_pair's_order": {"agree": 3, "disagree": 0}, "mean_difference": -0.205, "mean_absolute_difference_as_percent_of_the_mean_size": 18.1, "mean_absolute_difference_in_changes_between_members_as_percent_of_their_mean_size": 18.4}, "one-shot HSE06 against r²SCAN+rVV10": {"on_each_member's_sign": {"agree": 3, "disagree": 0}, "on_each_pair's_order": {"agree": 3, "disagree": 0}, "mean_difference": -0.068, "mean_absolute_difference_as_percent_of_the_mean_size": 6.0, "mean_absolute_difference_in_changes_between_members_as_percent_of_their_mean_size": 8.7}}}, {"quantity": "the solution energy in the top layer, against the dopants' and the host's own compounds, in eV for each atom of the first-named dopant", "methods_and_checks": ["Single points, in VASP unless another code is named, on r²SCAN+rVV10 structures that the learned potential PET-MAD searched, at 0 K with static nuclei. One-shot HSE06 is HSE06's energy and levels on r²SCAN+rVV10's orbitals, without self-consistency. Each member is in the lowest form that was found to keep its phase and its dopants' depth, and their sites in those needn't be alike. r²SCAN+rVV10's segregation energies, against 4 estimated from annealed surfaces (Y in ZrO2 and Al2O3, Ca in MgO and Mg in Al2O3): 143% off on average (our mark is 50%), and 3 are too large in size; 4 of 4 have the right sign. This missed our marks. Their trends across dopants, and the solution energies, are unchecked. A search with twice the effort, from another seed, found a lower form, by over 0.05 eV a cell, in 3 of 35 of the dopants' depths that keep their phase. The largest gain was 1.05 eV a cell, or 70% of their mean solution energy."], "members": [{"member": "HfO2", "r²SCAN+rVV10": -0.742, "r²SCAN": -0.706, "PBEsol": -0.712, "LDA": -0.85, "one-shot HSE06": -0.736}, {"member": "ZrO2", "r²SCAN+rVV10": -0.668, "r²SCAN": -0.651, "PBEsol": -0.706, "LDA": -0.819, "one-shot HSE06": -0.736}, {"member": "Hf0.5Zr0.5O2", "r²SCAN+rVV10": -0.704, "r²SCAN": -0.668, "PBEsol": -0.708, "LDA": -0.837, "one-shot HSE06": -0.717}], "agreement": {"margin": 0.03, "all methods": {"on_each_member's_sign": {"agree": 3, "disagree": 0}, "on_each_pair's_order": {"agree": 0, "disagree": 0, "too_close_to_tell": 3}}, "r²SCAN against r²SCAN+rVV10": {"on_each_member's_sign": {"agree": 3, "disagree": 0}, "on_each_pair's_order": {"agree": 2, "disagree": 0, "too_close_to_tell": 1}, "mean_difference": 0.0297, "mean_absolute_difference_as_percent_of_the_mean_size": 4.2, "mean_absolute_difference_in_changes_between_members_as_percent_of_their_mean_size": 25.7}, "PBEsol against r²SCAN+rVV10": {"on_each_member's_sign": {"agree": 3, "disagree": 0}, "on_each_pair's_order": {"agree": 0, "disagree": 0, "too_close_to_tell": 3}, "mean_difference": -0.004, "mean_absolute_difference_as_percent_of_the_mean_size": 3.4, "mean_absolute_difference_in_changes_between_members_as_percent_of_their_mean_size": 91.9}, "LDA against r²SCAN+rVV10": {"on_each_member's_sign": {"agree": 3, "disagree": 0}, "on_each_pair's_order": {"agree": 1, "disagree": 0, "too_close_to_tell": 2}, "mean_difference": -0.131, "mean_absolute_difference_as_percent_of_the_mean_size": 18.5, "mean_absolute_difference_in_changes_between_members_as_percent_of_their_mean_size": 58.1}, "one-shot HSE06 against r²SCAN+rVV10": {"on_each_member's_sign": {"agree": 3, "disagree": 0}, "on_each_pair's_order": {"agree": 0, "disagree": 0, "too_close_to_tell": 3}, "mean_difference": -0.025, "mean_absolute_difference_as_percent_of_the_mean_size": 4.1, "mean_absolute_difference_in_changes_between_members_as_percent_of_their_mean_size": 100.0}}}, {"quantity": "the change in the top's vacuum level over the bottom's, with the dopants in the top layer, in eV", "methods_and_checks": ["Single points, in VASP unless another code is named, on r²SCAN+rVV10 structures that the learned potential PET-MAD searched, at 0 K with static nuclei. One-shot HSE06 is HSE06's energy and levels on r²SCAN+rVV10's orbitals, without self-consistency. Each member is in the lowest form that was found to keep its phase and its dopants' depth, and their sites in those needn't be alike. It hasn't been checked against measurements. A search with twice the effort, from another seed, found a lower form, by over 0.05 eV a cell, in 3 of 35 of the dopants' depths that keep their phase. The largest gain was 1.05 eV a cell, or 70% of their mean solution energy. A doped film often has several nearly tied forms, and which is lowest can change the vacuum's step by 1 eV, or as much as its whole size."], "members": [{"member": "HfO2", "r²SCAN+rVV10": -0.85, "r²SCAN": -0.85, "PBEsol": -0.82, "LDA": -0.83}, {"member": "ZrO2", "r²SCAN+rVV10": -0.75, "r²SCAN": -0.75, "PBEsol": -0.73, "LDA": -0.73}, {"member": "Hf0.5Zr0.5O2", "r²SCAN+rVV10": -0.82, "r²SCAN": -0.82, "PBEsol": -0.79, "LDA": -0.8}], "agreement": {"margin": 0.05, "all methods": {"on_each_member's_sign": {"agree": 3, "disagree": 0}, "on_each_pair's_order": {"agree": 2, "disagree": 0, "too_close_to_tell": 1}}, "r²SCAN against r²SCAN+rVV10": {"on_each_member's_sign": {"agree": 3, "disagree": 0}, "on_each_pair's_order": {"agree": 2, "disagree": 0, "too_close_to_tell": 1}, "mean_difference": 0.0, "mean_absolute_difference_as_percent_of_the_mean_size": 0.0, "mean_absolute_difference_in_changes_between_members_as_percent_of_their_mean_size": 0.0}, "PBEsol against r²SCAN+rVV10": {"on_each_member's_sign": {"agree": 3, "disagree": 0}, "on_each_pair's_order": {"agree": 2, "disagree": 0, "too_close_to_tell": 1}, "mean_difference": 0.0267, "mean_absolute_difference_as_percent_of_the_mean_size": 3.3, "mean_absolute_difference_in_changes_between_members_as_percent_of_their_mean_size": 10.0}, "LDA against r²SCAN+rVV10": {"on_each_member's_sign": {"agree": 3, "disagree": 0}, "on_each_pair's_order": {"agree": 2, "disagree": 0, "too_close_to_tell": 1}, "mean_difference": 0.02, "mean_absolute_difference_as_percent_of_the_mean_size": 2.5, "mean_absolute_difference_in_changes_between_members_as_percent_of_their_mean_size": 0.0}}}]}